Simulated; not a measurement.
{"property": "core-level binding energies and their shifts (XPS)", "surface": "bare Cu(100)", "species": "Mo(CO)6 (hexacarbonylmolybdenum), adsorbed whole. 2 of its C are each bonded to 2 Cu of the surface; 2 of its O are each bonded to 2 Cu of the surface.", "structure_from": "r²SCAN+rVV10 in our DFT code relaxed it, after a search with a learned potential. It's the lowest structure found in which the adsorbate stays whole, but the search also met a lower product of a reaction. In that functional it lies at -0.92 eV from the clean slab and the free adsorbate.", "series": ["Core levels after adsorption of compounds of Mo on bare Cu(100), changing the ligands"], "slab": "The slab was cut from the bulk crystal, with 4 atomic layers. The lowest 2 are held at the bulk's places. Here its cell has 64 Cu, Mo, 6 C and 6 O in all, on 1.01 nm², which makes 0.99 of the added species per nm².", "definition": "A binding energy is the energy that takes one electron out of that atom's core shell, with the other electrons relaxed and the nuclei held, as in the main line of an X-ray photoelectron spectrum (XPS). It counts from the Fermi level. For a shift from a gas, the clean face's work function is added. A shift is this line less the other, so that a positive one is a higher binding energy. Its initial-state part is the change in the depth of the shell's Kohn–Sham level without a hole, and its final-state part is the rest, which is negative where the hole is better screened. Satellites, multiplets and vibrations are left out.", "method": "Plane-wave PAW DFT in VASP 6.6.1, in r²SCAN, RPBE and PBEsol, all on that one structure, with a cutoff of 450 eV, real-space projectors, Gaussian smearing of 0.15 eV, a shifted 4×4 mesh, and the Coulomb kernel cut off across the vacuum. The PAW files are Cu, Mo_sv, C and O. Each energy is the difference of two self-consistent total energies, with and without the hole (ΔSCF). The hole is spherical and has no spin, and the rest of the core is frozen. The runs have no spin. The electron goes to the Fermi level. Our own classical correction, for a charge and its mirror image with the calculated dipole, takes out the repulsion of the hole's periodic images. Charges are Bader's, from critic2, and count the hole's own. They're only a rough guide to a shift, since a hole makes its atom's basin swell, and the border between two atoms of one element moves easily. So a species' gain of Bader electrons overstates what the hole draws from the slab, most of all where its atom is bonded to the surface. A bond here is a distance within about 0.4 Å of the sum of two covalent radii.", "scale": "The calculation gives only differences, so each functional is made to match one measured line of each element, which no shift depends on: Mo 3d5/2 at 227.9 eV from the Fermi level in molybdenum (as given by the X-Ray Data Booklet); O 1s at 539.9 eV in H2O gas (as given by Ozaki et al., 2016); C 1s at 290.84 eV in CH4 gas (as given by Wang and Chong, 2025); Cu 2p3/2 at 932.7 eV from the Fermi level in copper (as given by the X-Ray Data Booklet).", "known_errors": "Our lab check was on faces of metals, clean and with atoms or small molecules. r²SCAN missed 19 measured shifts of the substrate's own top atoms by 0.07 eV on average, or 20% of their mean size (RPBE by 0.06 eV and PBEsol by 0.06 eV), and by 0.1 at most, and had the right sign in 15 of the 15 of 0.2 eV or more. It missed 34 binding energies by 0.20 eV on average, or 0.05% (RPBE by 0.26 eV and PBEsol by 0.27 eV), and by 0.7 at most. In a change of those from one species or surface to another it missed by 0.29 eV, or 23% of the changes' mean size. That met our own marks. It had no case like this one, with such a species on this sort of substrate, so these values' errors may be larger. A transition metal's own line in a compound is less sure: r²SCAN missed 6 measured shifts of Ti, Cr, Fe and Co between gases by 0.45 eV on average, or 18% (HSE06 by 0.30 eV). The scale of Mo is set in a metallic crystal, and carries over to other materials less well. On such scales r²SCAN's binding energies of gases were off from measurements by -0.1 to +0.1 eV for Sn, -1.2 to -0.3 eV for Ti, -1.1 to -0.3 eV for Cr, +0.3 to +0.4 eV for Fe and +0.2 to +0.9 eV for Co (at most 0.3%), and no other element was tested. A distance between such a line and another element's has that error too, and shifts between like compounds should be surer. On the molecules by which we chose the PAW files, r²SCAN's shifts differed on average from those of all-electron PySCF, whose whole core relaxes, by 0.17 eV for Mo (3%; 4 molecules; 0.04 eV in the final-state part alone), 0.03 eV for O (2%; 8 molecules; 0.05 eV in the final-state part alone), 0.05 eV for C (1%; 10 molecules; 0.03 eV in the final-state part alone) and 0.09 eV for Cu (16%; 3 molecules; 0.10 eV in the final-state part alone). In tests on Al, Cu or Ru, a line moved by 0.02 eV on average and 0.07 at most with the holes twice as far apart, at the same coverage (6 holes, in PBEsol); by 0.01 eV on average and 0.02 at most with a finer k-mesh (6 holes, in PBEsol); by 0.04 eV on average and 0.14 at most with a cutoff of 600 eV and exact projectors (6 holes, in r²SCAN). At the top of a tall species the holes' distance moved one by 0.11 eV. No thicker slab of a metal was tested. No shift of a surface species from a free molecule was checked against measurements, and such a one also has the error of the face's vacuum level. The lines are for this coverage, and include the field of the species in the other cells. In three PBEsol tests outside metals, a quarter of the coverage moved a line by 0.14 to 0.37 eV, or 14 to 27% of the species' change to the vacuum level. A line also depends on its structure: bonds 0.02 Å shorter moved one molecule's Hf 4f by 0.22 eV.", "substrate": {"about": "Its own lines are of a hole in a supercell of 64 atoms of the bulk crystal, at the slab's calculated lattice. The scales' crystals have lattices of their own, so even a pure metal's line can differ a little from the one that sets its scale.", "binding_energy_eV": {"Cu 2p3/2": {"r²SCAN": 932.8, "RPBE": 932.81, "PBEsol": 932.81}}, "clean_face's_work_function_eV": {"r²SCAN": 4.59, "RPBE": 4.37, "PBEsol": 4.68}, "work_function_with_the_species_in_r²SCAN_eV": 4.71}, "lines": [{"line": "Mo 3d5/2", "atom": "Mo1", "which_is": "Mo in Mo(CO)6, bonded to 6 C", "atoms_like_it_with_itself": 1, "bond_lengths_ang": {"C": [2.0, 2.0, 2.06, 2.06, 2.26, 2.27]}, "height_over_the_clean_face's_outermost_heavy_atom_ang": 2.4, "binding_energy_eV": {"r²SCAN": 228.46, "RPBE": 228.45, "PBEsol": 228.39}, "shifts": [{"from": "free Mo(CO)6's Mo bonded to 6 C", "eV": {"r²SCAN": -1.8, "RPBE": -1.89, "PBEsol": -1.72}, "initial-state_part_in_r²SCAN_eV": 0.64, "final-state_part_in_r²SCAN_eV": -2.44}], "in_r²SCAN": {"bader_charge_without_and_with_the_hole_e": [1.33, 1.0], "species'_gain_of_bader_electrons_with_the_hole": 0.94, "correction_for_the_hole's_images_already_included_eV": -0.01}}, {"line": "O 1s", "atom": "O2", "which_is": "O in Mo(CO)6, bonded to C, and to 2 Cu of the surface", "atoms_like_it_with_itself": 2, "bond_lengths_ang": {"C": [1.23], "surface Cu": [2.26, 2.26]}, "height_over_the_clean_face's_outermost_heavy_atom_ang": 1.8, "binding_energy_eV": {"r²SCAN": 531.3, "RPBE": 531.29, "PBEsol": 531.44}, "shifts": [{"from": "free Mo(CO)6's O bonded to C", "eV": {"r²SCAN": -3.89, "RPBE": -3.9, "PBEsol": -3.67}, "initial-state_part_in_r²SCAN_eV": -0.5, "final-state_part_in_r²SCAN_eV": -3.39}], "in_r²SCAN": {"bader_charge_without_and_with_the_hole_e": [-1.16, -0.79], "species'_gain_of_bader_electrons_with_the_hole": 0.96, "correction_for_the_hole's_images_already_included_eV": 0.0}}, {"line": "C 1s", "atom": "C3", "which_is": "C in Mo(CO)6, bonded to O and Mo, and to 2 Cu of the surface", "atoms_like_it_with_itself": 2, "bond_lengths_ang": {"O": [1.23], "Mo": [2.27], "surface Cu": [1.99, 2.03]}, "height_over_the_clean_face's_outermost_heavy_atom_ang": 1.4, "binding_energy_eV": {"r²SCAN": 285.33, "RPBE": 285.31, "PBEsol": 285.56}, "shifts": [{"from": "free Mo(CO)6's C bonded to O and Mo", "eV": {"r²SCAN": -3.48, "RPBE": -3.37, "PBEsol": -3.16}, "initial-state_part_in_r²SCAN_eV": 0.35, "final-state_part_in_r²SCAN_eV": -3.83}], "in_r²SCAN": {"bader_charge_without_and_with_the_hole_e": [0.47, -0.28], "species'_gain_of_bader_electrons_with_the_hole": 1.21, "correction_for_the_hole's_images_already_included_eV": 0.0}}, {"line": "O 1s", "atom": "O4", "which_is": "O in Mo(CO)6, bonded to C", "atoms_like_it_with_itself": 4, "bond_lengths_ang": {"C": [1.15]}, "height_over_the_clean_face's_outermost_heavy_atom_ang": 2.9, "binding_energy_eV": {"r²SCAN": 532.75, "RPBE": 532.66, "PBEsol": 532.74}, "shifts": [{"from": "free Mo(CO)6's O bonded to C", "eV": {"r²SCAN": -2.45, "RPBE": -2.53, "PBEsol": -2.37}, "initial-state_part_in_r²SCAN_eV": 0.0, "final-state_part_in_r²SCAN_eV": -2.45}], "in_r²SCAN": {"bader_charge_without_and_with_the_hole_e": [-1.16, -0.74], "species'_gain_of_bader_electrons_with_the_hole": 0.9, "correction_for_the_hole's_images_already_included_eV": -0.01}}, {"line": "C 1s", "atom": "C5", "which_is": "C in Mo(CO)6, bonded to O and Mo", "atoms_like_it_with_itself": 4, "bond_lengths_ang": {"O": [1.14], "Mo": [2.0]}, "height_over_the_clean_face's_outermost_heavy_atom_ang": 3.9, "binding_energy_eV": {"r²SCAN": 286.17, "RPBE": 285.98, "PBEsol": 286.2}, "shifts": [{"from": "free Mo(CO)6's C bonded to O and Mo", "eV": {"r²SCAN": -2.64, "RPBE": -2.7, "PBEsol": -2.52}, "initial-state_part_in_r²SCAN_eV": 0.17, "final-state_part_in_r²SCAN_eV": -2.81}], "in_r²SCAN": {"bader_charge_without_and_with_the_hole_e": [0.93, 0.26], "species'_gain_of_bader_electrons_with_the_hole": 0.95, "correction_for_the_hole's_images_already_included_eV": 0.0}}, {"line": "Cu 2p3/2", "atom": "Cu6", "which_is": "surface Cu bonded to 8 Cu, and to C of the species", "atoms_like_it_with_itself": 4, "bond_lengths_ang": {"Cu": "2.52 to 2.56", "species C": [2.03]}, "height_over_the_clean_face's_outermost_heavy_atom_ang": 0.1, "binding_energy_eV": {"r²SCAN": 933.11, "RPBE": 933.09, "PBEsol": 933.1}, "shifts": [{"from": "the substrate's own line", "eV": {"r²SCAN": 0.3, "RPBE": 0.28, "PBEsol": 0.29}, "initial-state_part_in_r²SCAN_eV": 0.35, "final-state_part_in_r²SCAN_eV": -0.05}], "in_r²SCAN": {"bader_charge_without_and_with_the_hole_e": [0.09, 0.54], "range_of_the_like_atoms'_initial-state_shifts_from_this_one_eV": [-0.01, 0.1], "correction_for_the_hole's_images_already_included_eV": 0.0}}, {"line": "Cu 2p3/2", "atom": "Cu7", "which_is": "surface Cu bonded to 8 Cu, and to O of the species", "atoms_like_it_with_itself": 4, "bond_lengths_ang": {"Cu": "2.45 to 2.65", "species O": [2.26]}, "height_over_the_clean_face's_outermost_heavy_atom_ang": 0.0, "binding_energy_eV": {"r²SCAN": 932.49, "RPBE": 932.49, "PBEsol": 932.49}, "shifts": [{"from": "the substrate's own line", "eV": {"r²SCAN": -0.32, "RPBE": -0.32, "PBEsol": -0.32}, "initial-state_part_in_r²SCAN_eV": -0.54, "final-state_part_in_r²SCAN_eV": 0.22}], "in_r²SCAN": {"bader_charge_without_and_with_the_hole_e": [0.14, 0.61], "correction_for_the_hole's_images_already_included_eV": 0.0}}], "agreement_of_the_functionals": {"shifts_whose_sign_they_agree_on": 7, "shifts_whose_sign_they_disagree_on": 0, "their_mean_span": "0.16 eV, or 7% of the shifts' mean size"}, "clean_face's_top_atoms'_binding_energies_in_r²SCAN_eV": ["Cu bonded to 8 Cu, 0.0 Å deep: 932.43", "Cu bonded to 12 Cu, 1.7 Å deep: 932.76"], "structure": {"about": "In Å, with z along the outward normal. The atoms with lines are numbered, and the rest of the species and the slab's nearest atoms follow.", "cell_ang": [[10.07, 0.0, 0.0], [0.0, 10.07, 0.0], [0.0, 0.0, 21.0]], "atoms": ["Mo1 0.00 0.00 0.00", "O2 3.23 -0.01 -0.63", "C3 2.05 -0.05 -0.97", "O4 -0.21 -3.14 0.55", "C5 -1.33 0.13 1.49", "Cu6 1.26 1.25 -2.32", "Cu7 3.79 1.31 -2.37", "C -0.14 -2.05 0.21", "O -2.06 0.21 2.36", "C -2.05 0.03 -0.96", "O -3.23 -0.02 -0.62", "C 1.34 -0.10 1.48", "O 2.09 -0.16 2.34", "C 0.14 2.05 0.19", "O 0.23 3.15 0.51", "Cu 1.25 -1.29 -2.32", "Cu -1.27 1.27 -2.32", "Cu -1.27 -1.27 -2.31", "Cu 3.78 -1.34 -2.37", "Cu -3.81 -1.33 -2.37", "Cu -3.80 1.31 -2.37", "Cu 5.02 2.49 -4.13", "Cu 3.77 3.79 -2.42", "Cu 2.50 2.49 -4.13", "Cu 5.03 -0.01 -4.11", "Cu -0.01 2.49 -4.12", "Cu 1.25 3.77 -2.42", "Cu 2.51 -0.01 -4.15", "Cu -0.01 -0.01 -4.15", "Cu -1.27 6.28 -2.42", "Cu 7.54 -0.01 -4.15", "Cu -1.28 3.78 -2.42", "Cu 1.26 6.27 -2.42", "Cu -3.79 3.79 -2.42", "Cu 3.77 1.25 -5.93"]}, "run_times": ["the ground state of a slab in VASP, in PBEsol and then RPBE and then r²SCAN (77 atoms): 2,636 s on 16 vCPUs (Intel Xeon).", "a core hole of a slab in VASP, in PBEsol and then RPBE and then r²SCAN, 7 runs (77 atoms): 1,775 to 3,008 s each on 16 vCPUs (AMD EPYC, Intel Xeon)."]}